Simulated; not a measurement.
{"formula": "C9H11NO5", "space_group": "P2_1", "property": "band gap under pressure", "method": {"name": "r²SCAN+rVV10, from cells of slightly less and more volume with the shape and atoms relaxed, at 0 K", "program": "dft", "known_error": "In our tests of r²SCAN on nine mostly stiff crystals without moments, the gap's dE/d ln V was on average 1.0 eV from the measured one and its dE/dP 7 meV per GPa, though a soft crystal's error per GPa can be many times that."}, "notes": ["Its molecules, chains or layers are only weakly bound to one another, so the modulus, and any slope per GPa, is rough.", "The remaining notes are on the crystal's structure and ground state.", "In a crystal of molecules, the gap in r²SCAN+rVV10 was typically 35 to 45% narrower than by G₀W₀ in our tests."], "structure": {"cell": {"a": 8.132, "b": 6.168, "c": 9.223, "beta": 108.49}, "sites": [["C", "2a", 0.02, 0, 0.1683], ["C", "2a", 0.0319, 0.7889, 0.2546], ["C", "2a", 0.1032, 0.2761, 0.5579], ["C", "2a", 0.1427, 0.6222, 0.8829], ["C", "2a", 0.1665, 0.7885, 0.4147], ["C", "2a", 0.2921, 0.3, 0.8211], ["C", "2a", 0.3007, 0.5439, 0.8472], ["C", "2a", 0.4394, 0.4052, 0.3052], ["C", "2a", 0.4444, 0.2149, 0.775], ["H", "2a", 0.0575, 0.6596, 0.1837], ["H", "2a", 0.1419, 0.0845, 0.185], ["H", "2a", 0.1358, 0.7956, 0.9019], ["H", "2a", 0.2412, 0.6395, 0.4372], ["H", "2a", 0.25, 0.9302, 0.4359], ["H", "2a", 0.2968, 0.2161, 0.9273], ["H", "2a", 0.306, 0.6263, 0.7442], ["H", "2a", 0.3104, 0.448, 0.2308], ["H", "2a", 0.4184, 0.5868, 0.9394], ["H", "2a", 0.4576, 0.46, 0.4214], ["H", "2a", 0.4593, 0.2309, 0.3037], ["O", "2a", 0.0667, 0.7959, 0.5203], ["O", "2a", 0.0892, 0.4896, 0.9889], ["O", "2a", 0.2154, 0.2844, 0.4965], ["O", "2a", 0.4297, 0.0019, 0.7496], ["O", "2a", 0.4325, 0.8235, 0.2273], ["N", "2a", 0.127, 0.2439, 0.7091]], "relaxed_in": "r²SCAN+rVV10", "starting_structure": "a measured one from the Crystallography Open Database"}, "values": {"gap_slope_with_pressure_meV_per_GPa": -116, "gap_slope_with_log_volume_eV": 1.72, "least_direct_gap_slope_with_log_volume_eV": 1.54, "hydrostatic_bulk_modulus_GPa": 14.8}, "ground_state": {"method": "r²SCAN+rVV10", "program": "dft", "energy_above_hull_meV_per_atom": 261, "band_gap_eV": 4.69, "magnetic_order": "none"}, "notes_on_the_results": {"notes": ["With 2% less and more volume (steps of 0.02 in ln V), and the shape and atoms relaxed, the pressure changes by +0.32 and −0.27 GPa, which is a bulk modulus of 14.8 GPa. Each 1% of volume changes a by 0.32%, b by 0.39% and c by 0.22%, and the angles too.", "The r²SCAN+rVV10 gap changes by −34 meV when squeezed and by +34 meV when stretched, so dE/d ln V is 1.72 eV and dE/dP is −116.1 meV per GPa.", "The least direct gap changes by −31 meV when squeezed and by +31 meV when stretched, so its dE/d ln V is 1.54 eV and its dE/dP is −104.0 meV per GPa."]}, "run_times": {"this_property": ["r²SCAN+rVV10 relaxation in a fixed cell, 9 runs (52 atoms, 96 k-points): from 31 s (1 step) to 3.1 min (11 steps) on 16 vCPUs (Intel Xeon), summing to 15 min.", "r²SCAN+rVV10 single point with band energies, 3 runs (52 atoms, 24 k-points, bands at 38 k-points): 13 to 26 s each on 16 vCPUs, summing to 63 s.", "Together these used 4.4 vCPU-hours."]}}